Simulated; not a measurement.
{"formula": "Ag3PS4", "space_group": "Pmn2_1", "property": "Seebeck coefficient against doping and temperature", "of": {"carriers": "holes"}, "method": {"name": "Boltzmann equation at a constant relaxation time, on HSE06's bands with spin–orbit coupling, as our own script fitted them to its levels and r²SCAN's", "program": "The DFT code and BoltzTraP2 26.3.1", "known_error": "In our only tests with gaps over 1 eV in r²SCAN, on three oxides and TiCoSb, whose gaps reach 2.2 eV, it fell short of all 14 measured coefficients, typically by a third."}, "notes": ["BoltzTraP2 interpolated the bands from 100 k-points that symmetry leaves distinct, and misses further points near the edges by about 1 meV.", "Each mass is that of one parabolic band with as many holes and the same conductivity or Seebeck coefficient.", "The values without an axis are for grains of all orientations side by side.", "While one sign of carrier conducts, the coefficient depends on how the relaxation time changes with energy, and not on its length. The second set of values has scattering in proportion to the density of states, which in doped crystals missed measurements by more, nearly always falling short, and sometimes had the wrong sign.", "The highest power factor is sought among the dopings of 10¹⁷ to 10²¹ per cm³ that give the coefficient the carriers' own sign, and leave the Fermi level within 0.5 eV of the gap.", "Doping only moves the Fermi level in the static crystal's bands, which is crude at 10²¹ per cm³. Phonon drag and polarons are left out, and whether the crystal can be so doped or so heated isn't calculated.", "The remaining notes are on the crystal's structure and ground state.", "r²SCAN puts Cu's and Ag's filled d levels too high, so such a compound's gap is typically 0.6 to 1.1 eV too narrow, and can close."], "structure": {"cell": {"a": 7.638, "b": 6.907, "c": 6.51}, "sites": [["Ag", "2a", 0, 0.1479, 0], ["Ag", "4b", 0.2234, 0.2996, 0.4452], ["P", "2a", 0, 0.8054, 0.4688], ["S", "2a", 0, 0.0763, 0.6011], ["S", "2a", 0, 0.8084, 0.1543], ["S", "4b", 0.2202, 0.6568, 0.567]], "relaxed_in": "r²SCAN", "starting_structure": "a measured one from the Crystallography Open Database"}, "values": {"net_doping_per_cm3": [1e+18, 1e+19, 1e+20, 1e+21], "seebeck_coefficient_microvolt_per_K": {"300 K": [510, 314, 139, 43], "600 K": [612, 415, 226, 86], "900 K": [678, 480, 287, 123]}, "seebeck_coefficient_with_scattering_by_density_of_states_microvolt_per_K": {"300 K": [448, 254, 87, -11], "600 K": [540, 343, 154, 7], "900 K": [598, 400, 206, 37]}, "seebeck_coefficient_by_axis_microvolt_per_K": {"a": {"300 K": [513, 317, 143, 53], "600 K": [620, 422, 234, 91], "900 K": [683, 485, 291, 121]}, "b": {"300 K": [503, 307, 129, 14], "600 K": [592, 395, 204, 70], "900 K": [660, 463, 270, 122]}, "c": {"300 K": [511, 316, 144, 31], "600 K": [618, 420, 231, 84], "900 K": [689, 491, 298, 141]}}, "conductivity_over_relaxation_time_1e18_per_ohm_m_s": {"300 K": [0.028, 0.28, 2.6, 16], "600 K": [0.023, 0.22, 2.1, 14], "900 K": [0.017, 0.17, 1.6, 12]}, "conductivity_over_relaxation_time_by_axis_1e18_per_ohm_m_s": {"a": {"300 K": [0.05, 0.5, 4.7, 33], "600 K": [0.042, 0.42, 4.0, 29], "900 K": [0.033, 0.33, 3.2, 24]}, "b": {"300 K": [0.025, 0.24, 2.2, 8.7], "600 K": [0.018, 0.18, 1.6, 8.1], "900 K": [0.012, 0.12, 1.1, 7.3]}, "c": {"300 K": [0.0092, 0.091, 0.85, 6.1], "600 K": [0.0077, 0.076, 0.73, 5.0], "900 K": [0.006, 0.06, 0.58, 4.4]}}, "fermi_level_below_the_valence_band_top_eV": {"300 K": [-0.09, -0.03, 0.05, 0.23], "600 K": [-0.24, -0.12, 0.01, 0.2], "900 K": [-0.43, -0.25, -0.06, 0.16]}, "conductivity_mass_in_electron_masses": {"300 K": [1.0, 1.0, 1.1, 1.8], "600 K": [1.3, 1.3, 1.3, 2.0], "900 K": [1.6, 1.6, 1.7, 2.4]}, "seebeck_mass_in_electron_masses": {"300 K": [1.1, 1.1, 1.2, 1.5], "600 K": [1.3, 1.3, 1.3, 1.5], "900 K": [1.4, 1.4, 1.4, 1.6]}, "highest_power_factor_over_relaxation_time_1e10_W_per_m_K2_s": {"300 K": 5.0, "600 K": 13, "900 K": 19}, "doping_at_that_power_factor_per_cm3": {"300 K": 1e+20, "600 K": 3e+20, "900 K": 5e+20}, "seebeck_coefficient_at_that_power_factor_microvolt_per_K": {"300 K": 137, "600 K": 146, "900 K": 162}, "gap_of_these_bands_eV": 2.24}, "ground_state": {"method": "r²SCAN", "program": "dft", "energy_above_hull_meV_per_atom": 0, "magnetic_order": "none"}, "notes_on_the_results": {"notes": ["The bands are r²SCAN's, corrected by a fit to HSE06's own levels at 38 k-points. Near the edges the fit misses a point that is left out of it by about 3 meV, on average.", "The bands have a gap of 2.24 eV, against a gap of 1.52 eV in r²SCAN with spin–orbit coupling.", "Within 0.3 eV of their top, the valence bands have maxima at Γ (one valley), at the zone-boundary point k = (0, 0.5, 0) (one valley, with one spin, 0.21 eV lower), at the zone-boundary point k = (0, 0, 0.5) (one valley, with one spin, 0.28 eV lower) and at Γ (one valley, 0.29 eV lower). Here k is in the reciprocal axes of the conventional cell. Valleys with a barrier of under 15 meV between them count as one. Where the coupling parts the spins, a valley that is named for a point may lie beside it."]}, "run_times": {"this_property": ["r²SCAN+SOC single point with band energies, 4 runs (16 atoms, 36 k-points): from 58 s (bands at 8 k-points) to 3.0 min (bands at 66 k-points) on 16 vCPUs, summing to 7.4 min.", "Gaussian-process model of a hybrid's correction to the bands, 3 runs: 1 to 2 s each on 4 vCPUs (AMD EPYC), summing to 5 s.", "HSE06+SOC single point with band energies, 5 runs (16 atoms, 3×3×3 k-mesh, bands at 6 k-points, light settings): 5.1 to 5.6 min each on 32 vCPUs (AMD EPYC), summing to 27 min.", "BoltzTraP2, band interpolation and Boltzmann transport (16 atoms, 20 bands, 100 irreducible k-points): 4 s on 4 vCPUs (AMD EPYC).", "BoltzTraP2, band interpolation and search for valleys (16 atoms, 20 bands, 100 irreducible k-points): 2 s on 4 vCPUs (AMD EPYC).", "Together these used 16 vCPU-hours."]}}